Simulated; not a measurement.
{"formula": "Ti2VPtN", "space_group": "P4/mmm", "property": "magnetic moments under pressure", "method": {"name": "r²SCAN, from cells of slightly less and more volume with the shape and atoms relaxed, at 0 K", "program": "dft", "known_error": "In our tests of r²SCAN on three strongly magnetic metals, the net moment's fall with pressure was within 12% of the measured one in two of them, but three times too small in YFe₂, and in 29 crystals whose d ln m/d ln V was 1 or more, another meta-GGA found no magnetic order in half, and typically differed by a factor of two in the rest."}, "notes": ["The values leave out spin–orbit coupling.", "The remaining notes are on the crystal's structure and ground state.", "r²SCAN can give a metal moments that are too large, or that the real one lacks, and can choose the wrong order."], "structure": {"cell": {"a": 4.116, "c": 3.894}, "sites": [["Ti", "2e", 0, 0.5, 0.5], ["V", "1a", 0, 0, 0], ["Pt", "1c", 0.5, 0.5, 0], ["N", "1b", 0, 0, 0.5]], "relaxed_in": "r²SCAN", "starting_structure": "a calculated one from the Alexandria database"}, "values": {"log_moment_slope_with_log_volume": 1.38, "hydrostatic_bulk_modulus_GPa": 217}, "ground_state": {"method": "r²SCAN", "program": "dft", "energy_above_hull_meV_per_atom": 0, "magnetic_order": "antiferromagnetic"}, "notes_on_the_results": {"notes": ["With 2% less and more volume (steps of 0.02 in ln V), and the shape and atoms relaxed, in the same magnetic order, the pressure changes by +4.53 and −4.14 GPa, which is a bulk modulus of 217 GPa. Each 1% of volume changes a by 0.33% and c by 0.33%.", "The integral of the spin density's size, which is 0.43 μB per atom, changes by −2.78% when squeezed and by +2.75% when stretched, so d ln m/d ln V is 1.38."]}, "run_times": {"this_property": ["r²SCAN relaxation in a fixed cell, 5 runs (10 atoms, 648 k-points, spin-polarised, 1 step): 13 to 16 s each on 16 vCPUs (AMD EPYC), summing to 73 s."]}}